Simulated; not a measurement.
{"formula": "Ba2ErSbO6", "space_group": "Fm-3m", "property": "band gap", "method": {"name": "HSE06, without phonons or spin–orbit coupling, but for the values that name the coupling", "program": "our DFT code"}, "notes": ["Real 4f levels can lie within the gap, and absorb light below it.", "The remaining notes are on the crystal's structure and ground state.", "Er is calculated as trivalent, with its 4f electrons held in the core, so their moment and levels are left out. Its PAW file is pslibrary's, regenerated with an added f projector that was set by agreement with VASP.", "The ground state's values with spin–orbit coupling are our DFT code's without it, plus the changes that VASP finds in r²SCAN, since our DFT code can't add it with our PAW files that hold 4f electrons in the core."], "values": {"band_gap_eV": 5.57, "gap_type": "direct", "valence_top_at": "Γ", "conduction_bottom_at": "Γ", "least_direct_gap_eV": 5.57, "band_gap_with_spin_orbit_eV": 5.56, "least_direct_gap_with_spin_orbit_eV": 5.56}, "structure": {"cell": {"a": 8.393}, "sites": [["Ba", "8c", 0.25, 0.25, 0.25], ["Er", "4a", 0, 0, 0], ["Sb", "4b", 0.5, 0.5, 0.5], ["O", "24e", 0.2626, 0, 0]], "relaxed_in": "r²SCAN", "starting_structure": "a measured one from the Crystallography Open Database"}, "ground_state": {"method": "r²SCAN", "program": "our DFT code", "energy_above_hull_meV_per_atom": 0, "band_gap_eV": 4.59, "band_gap_with_spin_orbit_eV": 4.58, "magnetic_order_without_4f_moments": "none"}, "notes_on_the_results": {"notes": ["The gap with spin–orbit coupling is HSE06's, less the 0.01 eV that the coupling takes from the gap in VASP's r²SCAN on this structure. That is only an estimate. The least direct gap with it is estimated in the same way. The coupling can't be added in our DFT code, since our PAW files with 4f electrons in the core are only scalar-relativistic."], "on_the_method": {"known_error": "In our tests on crystals other than halides to which it gave 4 to 6 eV, HSE06 missed 14 measured band gaps by 0.4 eV on average, nearly always too narrow, and 28 edges of absorption by as much, either way."}}, "run_times": {"this_property": ["Our DFT code, HSE06 single point with band energies (10 atoms, 4×4×4 k-mesh, bands at 1 k-point): 20 s on 16 vCPUs (AMD EPYC)."]}}